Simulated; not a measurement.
{"formula": "Y4NiGa3", "space_group": "Pmm2", "property": "electric field gradients and quadrupole couplings", "method": {"name": "r²SCAN", "program": "our DFT code", "known_error": "In our tests on 74 crystals, none a known magnet or with a U, 83 quadrupole couplings lay typically 10% from the measured ones, but small ones can be far off, and in four salts with nearly degenerate d orbitals Fe's Mössbauer splittings were mostly 1.6 to 3 times too large."}, "notes": ["The gradients are for atoms at rest. Vzz is the tensor's principal value of largest size. A coupling is the size of eQVzz/h, for the isotope's tabulated quadrupole moment Q (Stone, IAEA, INDC(NDS)-0833, 2021). A site's number counts its element's sites in the structure's order.", "The gradient at Ni is less sure than the known error says. In our repeats of gradients over 0.3 × 10²¹ V/m² that passed our other checks, our DFT code's and VASP's sizes differed by over a quarter at 17 of 48 sites of Ni and 12 of 44 of Ir, against 4% of all others.", "The gradients are those of the magnetic state, whose order, uneven filling of the orbitals or slight distortion can give a site a gradient or an asymmetry that the structure's symmetry forbids. Where it makes a site's atoms differ, the largest is given. An NQR line leaves out the hyperfine field of that order, which would split it."], "caution": "Some of these results are doubtful; see the notes after them.", "structure": {"cell": {"a": 4.149, "b": 4.168, "c": 10.628}, "sites": [["Y", "1a", 0, 0, 0], ["Y", "1b", 0, 0.5, 0.2982], ["Y", "1c", 0.5, 0, 0.5245], ["Y", "1d", 0.5, 0.5, 0.7929], ["Ni", "1a", 0, 0, 0.7178], ["Ga", "1b", 0, 0.5, 0.588], ["Ga", "1c", 0.5, 0, 0.2283], ["Ga", "1d", 0.5, 0.5, 0.0796]], "relaxed_in": "r²SCAN", "starting_structure": "a calculated one from the Alexandria database"}, "values": {"sites": {"Y1": {"Vzz_1e21_V_per_m2": 0.75, "asymmetry": 0.4}, "Y2": {"Vzz_1e21_V_per_m2": -0.93, "asymmetry": 0.53}, "Y3": {"Vzz_1e21_V_per_m2": 2.5, "asymmetry": 0.29}, "Y4": {"Vzz_1e21_V_per_m2": -1.35, "asymmetry": 0.45}, "Ni": {"Vzz_1e21_V_per_m2": -3.61, "asymmetry": 0.18, "isotope": "61Ni", "quadrupole_coupling_size_MHz": 14.1, "highest_NQR_line_MHz": 7.11}, "Ga1": {"Vzz_1e21_V_per_m2": -3.02, "asymmetry": 0.21, "Vzz_axis": "along b", "isotope": "69Ga", "quadrupole_coupling_size_MHz": 12.5, "highest_NQR_line_MHz": 6.3}, "Ga2": {"Vzz_1e21_V_per_m2": 1.68, "asymmetry": 0.61, "Vzz_axis": "along b", "isotope": "69Ga", "quadrupole_coupling_size_MHz": 6.94, "highest_NQR_line_MHz": 3.68}, "Ga3": {"Vzz_1e21_V_per_m2": 2.7, "asymmetry": 0.25, "Vzz_axis": "along b", "isotope": "69Ga", "quadrupole_coupling_size_MHz": 11.1, "highest_NQR_line_MHz": 5.63}}}, "ground_state": {"method": "r²SCAN", "program": "our DFT code", "energy_above_hull_meV_per_atom": 47, "magnetic_order": "ferromagnetic"}, "notes_on_the_results": {"notes": ["By Löwdin's projections, Ga1's p orbital along the axis of Vzz holds 0.94 electrons, and the two across it 0.93 each on average; Ga2's p orbital along the axis of Vzz holds 0.76 electrons, and the two across it 0.90 each on average; Ga3's p orbital along the axis of Vzz holds 0.76 electrons, and the two across it 0.91 each on average. These counts move charge from anions to cations, so they compare only between sites with like neighbours, and to about 0.03 electron. In our tests an imbalance of under 0.2 electron followed the gradient poorly.", "At Y1, Y2, Y3, Y4 and Ni, a coarser mesh of k-points may change the gradient by up to a quarter, or by 0.04 × 10²¹ V/m² where it is small.", "The remaining notes are on the crystal's structure and ground state.", "DFT often gives a metal weak moments that the real one lacks, so this one's may not be real."]}, "run_times": {"this_property": ["Our DFT code, r²SCAN single point with electric field gradients, 2 runs (8 atoms, spin-polarised): 1.7 min (968 k-points) and 3.9 min (2,250 k-points) on 16 vCPUs (AMD EPYC).", "Our DFT code, r²SCAN single point (8 atoms, 486 k-points, spin-polarised): 77 s on 16 vCPUs (AMD EPYC).", "Together these used 1.8 vCPU-hours."]}}